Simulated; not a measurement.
{"formula": "TaNbW2B4", "space_group": "Pmm2", "property": "orbital make-up of the electronic states", "method": {"name": "r²SCAN, with Löwdin's projections of the states", "program": "our DFT code", "known_error": "In our tests on 61 crystals, our DFT code and VASP agreed within 0.05 eV on a centre and 1 point on a share nine times in ten, but another choice of orbitals often changes a share by 10 to 60% of itself, and typically moves a centre by 0.1 eV, or by 0.3 for an early metal's d and 0.7 for a metal's p."}, "notes": ["Our DFT code projects the states on free atoms' orbitals, made orthogonal by Löwdin's method, and our own script averages over energy, so counts and shares are approximate.", "A shell's centre is the mean energy of the middle 80% of its filled states, over all its element's atoms, and its marks are the means around their 10% and 90% points. Its count includes its share of the bonds, so a formally empty shell has one too.", "Energies are from the Fermi level, and states are counted down to −17 eV. A shell may have gaps between its marks, so its centre is a mean and needn't be a level. Weight in a distant band can pull a mark far out, and the centre too.", "Densities of states are of both spins, and are converged to about 5%, except beside narrow peaks and in dips. Those at the Fermi level are averaged over about 0.1 eV, so beside a steep edge they take in its tail.", "The rest of the states lies in shells that aren't named, such as most elements' outer s, or in no orbital, as between the atoms. Most metals' empty p shells aren't projected on, so their neighbours' counts and shares take in part of that weight.", "These states are calculated without spin–orbit coupling, which would split Ta 5d and W 5d."], "values": {"filled_shells": {"Ta 5d": {"electrons_per_atom": 4.0, "centre_eV": -4.09, "lower_mark_eV": -8.5, "upper_mark_eV": -1.1}, "Nb 4d": {"electrons_per_atom": 4.2, "centre_eV": -3.84, "lower_mark_eV": -8.1, "upper_mark_eV": -1.0}, "W 5d": {"electrons_per_atom": 4.9, "centre_eV": -3.93, "lower_mark_eV": -7.9, "upper_mark_eV": -1.1}, "B 2p": {"electrons_per_atom": 2.5, "centre_eV": -5.52, "lower_mark_eV": -9.8, "upper_mark_eV": -2.9}}, "states_at_the_fermi_level_per_eV_per_atom": 0.35, "mean_states_per_eV_per_atom_in_ranges_from_the_fermi_level": {"−1.5 to 0 eV": 0.23, "−0.3 to 0 eV": 0.33, "0 to 0.3 eV": 0.33, "0 to 1.5 eV": 0.38}, "shares_at_the_fermi_level_percent": {"W 5d": 42, "Nb 4d": 22, "Ta 5d": 19, "B 2p": 13, "the rest": 4}, "states_at_the_fermi_level_per_eV_per_atom_of_its_element": {"Ta 5d": 0.53, "Nb 4d": 0.62, "W 5d": 0.58, "B 2p": 0.09}}, "structure": {"cell": {"a": 3.123, "b": 3.227, "c": 8.564}, "sites": [["Ta", "1a", 0, 0, 0], ["Nb", "1b", 0, 0.5, 0.5002], ["W", "1c", 0.5, 0, 0.2896], ["W", "1d", 0.5, 0.5, 0.7913], ["B", "1a", 0, 0, 0.7083], ["B", "1b", 0, 0.5, 0.2072], ["B", "1c", 0.5, 0, 0.5885], ["B", "1d", 0.5, 0.5, 0.0865]], "relaxed_in": "r²SCAN", "starting_structure": "a calculated one, made by putting other elements into a structure from the Materials Project or the Crystallography Open Database and relaxing it with the learned potential PET-OMat"}, "ground_state": {"method": "r²SCAN", "program": "our DFT code", "energy_above_hull_meV_per_atom": 0, "magnetic_order": "none"}, "notes_on_the_results": {"notes": ["Within 1.5 eV of the Fermi level the density of states, per eV and atom and averaged over about 0.1 eV, is highest (0.46) at the upper end of that range. Within 1.5 eV of the Fermi level it is lowest (0.13) at −1.20 eV."]}, "run_times": {"this_property": ["Our DFT code, r²SCAN single point with density of states (8 atoms, 484 k-points, 3,360-point k-mesh for the density of states): 23 s on 16 vCPUs (AMD EPYC)."]}}